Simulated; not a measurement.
{"formula": "MnGeF4", "space_group": "Pmn2_1", "property": "relaxed structure and formation energy", "method": {"name": "r²SCAN+U (U = 1.7 eV on Mn)", "program": "dft", "known_error": "On oxides and halides with a U in our tests, it missed measured formation enthalpies by 0.03 eV per atom and volumes by 1% on average. Its competing phases and elements may have used any of our builds. Put on one zero, their energies agreed within 0.13 meV per atom in nine of ten, but about one magnetic run in fifty ended in another state."}, "notes": ["The hull is built from a list of measured and predicted phases of these elements, in the same method. Most of those were relaxed by a learned potential and then loosely by DFT, which in a few left the potential's cell as it was.", "The energies of the metals with a U, and of O₂, F₂ and Cl₂, each have a shift that is fitted to measured formation enthalpies.", "In our tests on fluorides of Cr and Co, the method favoured the metal's higher valence by about 0.2 eV per metal atom, which bears on the energy above the hull.", "A label such as F1 counts that element's sites, in the structure's order.", "The formation energy is relative to Mn's fitted energy, diamond Ge and F₂'s fitted energy.", "Its gap is called direct or indirect in the zone of the magnetic cell, which is twice as large as the crystal's primitive cell and folds its bands.", "In our tests on five chlorides and bromides, the gap in r²SCAN with a U was up to 1.5 eV too narrow. We have tested no fluoride, whose gap may be several eV too narrow.", "r²SCAN+U can choose the wrong magnetic order, or give one to a crystal that really has none."], "caution": "Some of these results are doubtful; see the notes after them.", "structure": {"cell": {"a": 6.591, "b": 3.902, "c": 6.924}, "sites": [["Mn", "2a", 0, 0.0186, 0], ["Ge", "2a", 0, 0.5593, 0.4868], ["F", "2a", 0, 0.5205, 0.1002], ["F", "2a", 0, 0.7882, 0.7256], ["F", "4b", 0.2031, 0.8641, 0.3994]], "relaxed_in": "r²SCAN+U (U = 1.7 eV on Mn)", "before_relaxation": {"source": "a calculated one from the Alexandria database", "space_group": "Pmn2_1", "cell": {"a": 5.908, "b": 5.7, "c": 5.518}, "sites": [["Mn", "2a", 0, 0.0402, 0], ["Ge", "2a", 0, 0.5927, 0.4268], ["F", "2a", 0, 0.3849, 0.0972], ["F", "2a", 0, 0.7995, 0.7278], ["F", "4b", 0.2105, 0.8287, 0.2663]]}}, "values": {"formation_energy_eV_per_atom": -2.512, "energy_above_hull_meV_per_atom": 107, "band_gap_eV": 4.19, "gap_is_direct": true, "least_direct_gap_eV": 4.19, "density_g_per_cm3": 3.8, "volume_Å3_per_atom": 14.84, "magnetic_order": "antiferromagnetic", "kind_of_order_is_decided_in_this_method": true, "net_moment_μB_per_formula_unit": 0.0, "dimensions_of_bonding": 3, "is_polar": true, "nearest_neighbours_Å": {"Ge–F": 1.88, "Mn–F": 2.06}, "neighbours": {"Mn": "5 F at 2.06 to 2.13 Å [distorted MnF₅ square pyramid]", "Ge": "3 F (1 at 1.88 and 2 at 1.89 Å) [GeF₃ trigonal pyramid]", "F1": "2 Mn at 2.06 and 2.08 Å (141° apart)", "F2": "1 Ge at 1.88 Å and 1 Mn at 2.10 Å (Ge–F–Mn 177°)", "F3": "1 Ge at 1.89 Å and 1 Mn at 2.13 Å (Ge–F–Mn 133°)"}, "shortest_distances_of_other_pairs_Å": {"Mn–Ge": 3.69, "Mn–Mn": 3.9, "Ge–Ge": 3.9}, "lowest_mixture_of_other_formulas": [{"formula": "MnGeF6", "space_group": "R-3", "share_of_atoms": 0.667, "formation_energy_eV_per_atom": -2.821, "structure_is_by_analogy": true}, {"formula": "MnF2", "space_group": "P4_2/mnm", "share_of_atoms": 0.25, "formation_energy_eV_per_atom": -2.953, "structure_is_from": "the Materials Project"}, {"formula": "Ge", "share_of_atoms": 0.083}], "energy_above_that_mixture_meV_per_atom": 107}, "notes_on_the_results": {"notes": ["A learned potential took the relaxation's first steps, and DFT finished it. Its relaxation looked for no distortion of lower symmetry, except any that an order of spins or orbitals brings. A separate calculation of its harmonic phonons, in the same method, gave an imaginary mode. That may mean that the crystal would distort at 0 K, but in a metal or a magnet it can also be only an error of that calculation. These values are for the structure as given.", "The crystal's relaxation moved far from the starting structure.", "Through its 5 F, Mn shares corners with 2 Mn (Mn–F–Mn 141°) and 3 Ge. Through its 3 F, Ge shares corners with 3 Mn.", "Another structure of this formula, one from Alexandria in space group C2/c, lies 53 meV per atom above the crystal.", "Occupations of the d shells' natural orbitals, out of 1 for each spin, with U = 1.7 eV on Mn: Mn, majority 1.00 × 3, 0.99 × 2 and minority 0.06, 0.05, 0.03 × 2, 0.02."]}, "run_times": {"relaxation_and_ground_state": ["The learned potential PET-OMat, first guess at the structure, which DFT may not use (12 atoms): 8 s on 4 vCPUs (Intel Xeon).", "r²SCAN+U single point, 17 runs (spin-polarised): from 14 s (12 atoms, 54 k-points, light settings) to 42 s (12 atoms, 224 k-points) on 4 vCPUs (AMD EPYC), summing to 5.8 min.", "r²SCAN+U single point, 8 runs (spin-polarised): from 10 s (24 atoms, 36 k-points, light settings) to 22 s (24 atoms, 5×5×5 k-mesh) on 16 vCPUs (AMD EPYC), summing to 1.9 min.", "r²SCAN+U relaxation, 2 runs (12 atoms, 54 k-points, spin-polarised): 6 s (2 steps) and 25 s (16 steps) on 16 vCPUs (AMD EPYC).", "r²SCAN+U single point with band energies, 3 runs (24 atoms, 5×5×5 k-mesh, spin-polarised): from 32 s (bands at 26 k-points) to 69 s (bands at 33 k-points) on 16 vCPUs, summing to 2.7 min.", "Together these used 1.8 vCPU-hours."]}}